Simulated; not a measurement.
{"formula": "Ti2V3W2", "space_group": "R-3m", "property": "electric field gradients and quadrupole couplings", "method": {"name": "r²SCAN", "program": "dft", "known_error": "In our tests on 74 crystals, none a known magnet or with a U, 83 quadrupole couplings lay typically 10% from the measured ones, but small ones can be far off, and in four salts with nearly degenerate d orbitals Fe's Mössbauer splittings were mostly 1.6 to 3 times too large."}, "notes": ["The gradients are for atoms at rest. Vzz is the tensor's principal value of largest size. A coupling is the size of eQVzz/h, for the isotope's tabulated quadrupole moment Q (Stone, IAEA, INDC(NDS)-0833, 2021). A site's number counts its element's sites in the structure's order.", "Spin–orbit coupling is left out, which can move the gradients at and beside W. In our tests it moved some heavy elements' by next to nothing, and Bi's in Bi₂Se₃ by over half.", "We haven't compared a gradient at W with measurement, so the known error doesn't cover it.", "The gradients are those of the magnetic state, whose order, uneven filling of the orbitals or slight distortion can give a site a gradient or an asymmetry that the structure's symmetry forbids. Where it makes a site's atoms differ, the largest is given. An NQR line leaves out the hyperfine field of that order, which would split it.", "The remaining notes are on the crystal's structure and ground state.", "A non-collinear magnetic order, of which none was calculated, may be lower.", "r²SCAN can give a metal moments that are too large, or that the real one lacks, and can choose the wrong order.", "r²SCAN's large moments on V made several metals' volumes over 5% too large in our tests."], "caution": "Some of these results are doubtful; see the notes after them.", "values": {"sites": {"Ti": {"Vzz_1e21_V_per_m2": 0.71, "asymmetry": 0.0, "isotope": "49Ti", "quadrupole_coupling_size_MHz": 4.25, "highest_NQR_line_MHz": 0.912}, "V1": {"Vzz_1e21_V_per_m2": -2.54, "asymmetry": 0.0, "Vzz_axis": "along c (towards a neighbouring W)", "isotope": "51V", "quadrupole_coupling_size_MHz": 3.2, "highest_NQR_line_MHz": 0.685}, "V2": {"Vzz_1e21_V_per_m2": -0.59, "asymmetry": 0.0, "Vzz_axis": "along c (along its bonds to Ti and W)", "isotope": "51V", "quadrupole_coupling_size_MHz": 0.737, "highest_NQR_line_MHz": 0.158}, "W": {"Vzz_1e21_V_per_m2": -2.34, "asymmetry": 0.0}}}, "structure": {"cell": {"a": 4.398, "c": 19.078}, "sites": [["Ti", "6c", 0, 0, 0.425], ["V", "3a", 0, 0, 0], ["V", "6c", 0, 0, 0.2866], ["W", "6c", 0, 0, 0.1432]], "relaxed_in": "r²SCAN", "starting_structure": "a calculated one from the Alexandria database"}, "ground_state": {"method": "r²SCAN", "program": "dft", "energy_above_hull_meV_per_atom": 33, "magnetic_order": "antiferromagnetic"}, "notes_on_the_results": {"notes": ["By Löwdin's projections, V1's d orbitals hold 3.96 electrons, and dxy + dx²−y² − (dxz + dyz)/2 − dz² is −0.04, with z along the axis of Vzz; V2's d orbitals hold 3.92 electrons, and dxy + dx²−y² − (dxz + dyz)/2 − dz² is −0.02, with z along the axis of Vzz. These counts move charge from anions to cations, so they compare only between sites with like neighbours, and to about 0.03 electron. A positive imbalance makes Vzz more positive, but uneven p orbitals, which aren't counted, often outweigh it.", "At Ti and W, a coarser mesh of k-points may change the gradient by up to a quarter, or by 0.04 × 10²¹ V/m² where it is small."]}, "run_times": {"this_property": ["r²SCAN single point with electric field gradients, 2 runs (14 atoms, spin-polarised): 27 s (432 k-points) and 74 s (1,024 k-points) on 16 vCPUs (Intel Xeon).", "r²SCAN single point (14 atoms, 432 k-points, spin-polarised): 40 s on 16 vCPUs (Intel Xeon).", "Together these used 38 vCPU-minutes."]}}